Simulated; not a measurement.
{"formula": "TeO2", "space_group": "C2/c", "property": "surface energy and band edges", "of": {"face": "(1 1 0)", "termination": "O, with Te at 0.23 Å beneath it as cut"}, "method": {"name": "r²SCAN+rVV10 on a slab, with HSE06 for the band edges that are marked so", "program": "dft", "known_error": "In our tests on ten faces, ionisation energies were on average 0.4 eV off in HSE06 and 0.8 in r²SCAN, and up to 1.1 and 1.7 too low (MgO), and seven faces' affinities 0.3 and 0.4 eV off on average, and up to 0.9 and 1.2; the surface energy is untested."}, "notes": ["Layers, chains or molecules can stay where the learned potential left them, with forces under the limit, so the outer atoms' moves are unsure.", "The cut breaks no bond between nearest neighbours.", "The slab is bare and stoichiometric. A learned potential (PET-OMat) chose its cut and starting positions, from which r²SCAN+rVV10 relaxed it, with its middle held. A reconstruction may have been missed.", "The values leave out spin–orbit coupling.", "The remaining notes are on the crystal's structure and ground state.", "The gap in r²SCAN+rVV10 is typically 20 to 30% too narrow, by our tests."], "values": {"surface_energy_J_per_m2": 0.28, "ionisation_energy_eV": 5.8, "electron_affinity_eV": 2.78, "ionisation_energy_hse06_eV": 6.26, "electron_affinity_hse06_eV": 2.49, "gap_at_face_eV": 3.02, "tensile_surface_stress_averaged_over_directions_N_per_m": 0.3, "outer_atoms_move_out_from_slab_middle_A": {"O": 0.06}}, "structure": {"cell": {"a": 7.236, "b": 4.925, "c": 5.256, "beta": 101}, "sites": [["Te", "4e", 0, 0.1785, 0.25], ["O", "8f", 0.1559, 0.0791, 0.6155]], "relaxed_in": "r²SCAN+rVV10", "starting_structure": "a calculated one from the Alexandria database", "slab": {"atoms": 36, "thickness_A": 24.3, "surface_cell": {"a": 4.38, "b": 5.26, "gamma": 99.1}}}, "ground_state": {"method": "r²SCAN+rVV10", "program": "dft", "energy_above_hull_meV_per_atom": 11, "magnetic_order": "none"}, "notes_on_the_results": {"notes": ["The remaining notes are on the crystal's structure and ground state.", "The crystal lies 11 meV per atom above another structure of this formula, a measured one (COD 1530871) in space group P4_32_12, whose strongest bonds, judged by their lengths, form a three-dimensional network."]}, "run_times": {"this_property": ["The learned potential PET-OMat, first guess at the structure, which DFT may not use (6 atoms): 6 s on 4 vCPUs (AMD EPYC).", "The learned potential PET-OMat, screening and relaxations of candidate slabs, 3 runs (at most 128 atoms): from 64 s (1 face) to 3.2 min (15 faces) on 16 vCPUs, summing to 5.3 min.", "r²SCAN+rVV10 relaxation in a fixed cell, 6 runs (cell with vacuum): from 14 s (24 atoms, 16 k-points, 5 steps) to 27 s (30 atoms, 16 k-points, 7 steps) on 16 vCPUs (AMD EPYC), summing to 1.8 min.", "r²SCAN+rVV10 single point, 6 runs (cell with vacuum): from 9 s (30 atoms, 12 k-points) to 17 s (36 atoms, 20 k-points) on 16 vCPUs (AMD EPYC), summing to 75 s.", "r²SCAN+rVV10 single point, 6 runs: from 5 s (6 atoms, 120 k-points) to 17 s (30 atoms, 9 k-points, cell with vacuum) on 4 vCPUs (AMD EPYC), summing to 62 s.", "r²SCAN+rVV10 single point with band energies, 3 runs (cell with vacuum): from 32 s (42 atoms, 20 k-points, bands at 28 k-points) to 39 s (48 atoms, 12 k-points, bands at 29 k-points) on 16 vCPUs (AMD EPYC), summing to 1.8 min.", "r²SCAN+rVV10 single point with band energies, 2 runs (6 atoms, bands at 1 k-point): 4 s (75 k-points) and 4 s (72 k-points) on 4 vCPUs (AMD EPYC).", "HSE06 single point with band energies (6 atoms, 75 k-points, bands at 4 k-points): 9 s on 16 vCPUs (AMD EPYC).", "HSE06 single point, 3 runs (cell with vacuum): from 20 s (24 atoms, 9 k-points) to 31 s (30 atoms, 9 k-points) on 16 vCPUs (AMD EPYC), summing to 78 s.", "Together these used 3.2 vCPU-hours.", "These runs were for 3 cuts of its faces together."]}}